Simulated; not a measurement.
{"formula": "V2Ni9Ge", "space_group": "P4/mmm", "property": "orbital make-up of the electronic states", "method": {"name": "r²SCAN, with Löwdin's projections of the states", "program": "our DFT code", "known_error": "In our tests on 61 crystals, our DFT code and VASP agreed within 0.05 eV on a centre and 1 point on a share nine times in ten, but another choice of orbitals often changes a share by 10 to 60% of itself, and typically moves a centre by 0.1 eV, or by 0.3 for an early metal's d and 0.7 for a metal's p."}, "notes": ["Our DFT code projects the states on free atoms' orbitals, made orthogonal by Löwdin's method, and our own script averages over energy, so counts and shares are approximate.", "A shell's centre is the mean energy of the middle 80% of its filled states, over all its element's atoms, and its marks are the means around their 10% and 90% points. Its count includes its share of the bonds, so a formally empty shell has one too.", "Energies are from the Fermi level, and states are counted down to −12 eV, or −17 for V 3d, Ge 4s and Ge 4p. A shell may have gaps between its marks, so its centre is a mean and needn't be a level. Weight in a distant band can pull a mark far out, and the centre too.", "Densities of states are of both spins, and are converged to about 5%, except beside narrow peaks and in dips. Those at the Fermi level are averaged over about 0.1 eV, so beside a steep edge they take in its tail.", "The rest of the states lies in shells that aren't named, such as most elements' outer s, or in no orbital, as between the atoms. Most metals' empty p shells aren't projected on, so their neighbours' counts and shares take in part of that weight.", "The remaining notes are on the crystal's structure and ground state.", "r²SCAN can give a metal moments that are too large, or that the real one lacks, and can choose the wrong order."], "caution": "The crystal's structure or ground state is in some doubt; see the notes after the results.", "values": {"filled_shells": {"V 3d": {"electrons_per_atom": 3.9, "centre_eV": -2.93, "lower_mark_eV": -5.0, "upper_mark_eV": -0.6}, "Ni 3d": {"electrons_per_atom": 8.8, "centre_eV": -2.45, "lower_mark_eV": -4.3, "upper_mark_eV": -0.9}, "Ge 4s": {"electrons_per_atom": 1.5, "centre_eV": -10.09, "lower_mark_eV": -12.0, "upper_mark_eV": -4.1}, "Ge 4p": {"electrons_per_atom": 3.2, "centre_eV": -5.05, "lower_mark_eV": -7.4, "upper_mark_eV": -1.8}}, "states_at_the_fermi_level_per_eV_per_atom": 0.79, "mean_states_per_eV_per_atom_in_ranges_from_the_fermi_level": {"−1.5 to 0 eV": 1.15, "−0.3 to 0 eV": 0.54, "0 to 0.3 eV": 0.99, "0 to 1.5 eV": 1.0}, "shares_at_the_fermi_level_percent": {"Ni 3d": 50, "V 3d": 40, "Ge 4p": 5, "the rest": 5}, "states_at_the_fermi_level_per_eV_per_atom_of_its_element": {"V 3d": 1.92, "Ni 3d": 0.53, "Ge 4s": 0.013, "Ge 4p": 0.44}}, "structure": {"cell": {"a": 3.524, "c": 10.594}, "sites": [["V", "2g", 0, 0, 0.3321], ["Ni", "1c", 0.5, 0.5, 0], ["Ni", "2e", 0, 0.5, 0.5], ["Ni", "2h", 0.5, 0.5, 0.3344], ["Ni", "4i", 0, 0.5, 0.17], ["Ge", "1a", 0, 0, 0]], "relaxed_in": "r²SCAN", "starting_structure": "a calculated one from the Alexandria database"}, "ground_state": {"method": "r²SCAN", "program": "our DFT code", "energy_above_hull_meV_per_atom": 30, "magnetic_order": "antiferromagnetic", "kind_of_order_is_decided_in_this_method": false}, "notes_on_the_results": {"notes": ["Within 1.5 eV of the Fermi level the density of states, per eV and atom and averaged over about 0.1 eV, is highest (2.44) at the lower end of that range. Within 1.5 eV of the Fermi level it is lowest (0.34) at −0.25 eV.", "The remaining notes are on the crystal's structure and ground state.", "The magnetic order is undecided, since the lowest states are too close to rank with confidence."]}, "run_times": {"this_property": ["Our DFT code, r²SCAN single point with density of states (24 atoms, 8×8×8 k-mesh, 14×14×14 k-mesh for the density of states, spin-polarised): 2.5 min on 16 vCPUs (AMD EPYC)."]}}